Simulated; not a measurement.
{"formula": "La8Mg2Al", "space_group": "C2/m", "property": "Bader charges", "method": {"name": "r²SCAN, with Bader's analysis of the density", "program": "our DFT code", "known_error": "In our tests on over 100 crystals, our DFT code's and VASP's mean charges of an element differed by 0.01 e in the median, and by about 0.3 e at most, in perchlorates, where our DFT code's match a calculation with all the electrons."}, "notes": ["Sites are numbered by element in the order of the structure's list, and are given only where an element's atoms differ by 0.05 e or more.", "A Bader charge is not an oxidation state: in a salt it's usually smaller, and in an alloy it also counts how the atoms share the space.", "Our own script averages the atoms' charges, and gives any maximum of the density on a bond between two like atoms of a non-metal or metalloid to those atoms.", "Electrons between the atoms, as in an electride, count as an atom's unless the density has a maximum there."], "structure": {"cell": {"a": 17.216, "b": 5.554, "c": 9.027, "beta": 120.92}, "sites": [["La", "4i", 0.0868, 0, 0.4342], ["La", "4i", 0.1796, 0, 0.9531], ["La", "4i", 0.3688, 0, 0.821], ["La", "4i", 0.4275, 0, 0.2797], ["Mg", "4i", 0.2692, 0, 0.3883], ["Al", "2a", 0, 0, 0]], "relaxed_in": "r²SCAN", "starting_structure": "a calculated one from the Alexandria database"}, "values": {"mean_charges_e": {"La": 0.37, "Mg": -0.61, "Al": -1.77}, "charges_of_unlike_sites_e": {"La1": 0.61, "La2": 0.18, "La3": 0.79, "La4": -0.08}, "mean_basin_volumes_Å3": {"La": 33.7, "Mg": 30.1, "Al": 40.0}}, "ground_state": {"method": "r²SCAN", "program": "our DFT code", "energy_above_hull_meV_per_atom": 47, "magnetic_order": "none"}, "run_times": {"this_property": ["Our DFT code, r²SCAN single point with Bader charges (11 atoms, 240 k-points): 16 s on 16 vCPUs (AMD EPYC)."]}}